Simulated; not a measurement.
{"formula": "Nb2FeCo3", "space_group": "P6_3/mmc", "property": "electric field gradients and quadrupole couplings", "method": {"name": "r²SCAN", "program": "dft", "known_error": "In our tests on 74 crystals, none a known magnet or with a U, 83 quadrupole couplings lay typically 10% from the measured ones, but small ones can be far off, and in four salts with nearly degenerate d orbitals Fe's Mössbauer splittings were mostly 1.6 to 3 times too large."}, "notes": ["The gradients are for atoms at rest. Vzz is the tensor's principal value of largest size. A coupling is the size of eQVzz/h, for the isotope's tabulated quadrupole moment Q (Stone, IAEA, INDC(NDS)-0833, 2021).", "The remaining notes are on the crystal's structure and ground state.", "r²SCAN puts the magnetic metals Cr, Fe and Co too low in energy beside many of their compounds, so one that has been made can seem unstable, most of all where that element is among its competing phases.", "r²SCAN can give a metal moments that are too large, or that the real one lacks, and can choose the wrong order."], "caution": "Some of these results are doubtful; see the notes after them.", "structure": {"cell": {"a": 4.888, "c": 7.613}, "sites": [["Nb", "4f", "1/3", "2/3", 0.0549], ["Fe", "2a", 0, 0, 0], ["Co", "6h", 0.8298, 0.6596, 0.25]], "relaxed_in": "r²SCAN", "starting_structure": "a calculated one from the Materials Project"}, "values": {"sites": {"Nb": {"Vzz_1e21_V_per_m2": -0.93, "asymmetry": 0.46, "Vzz_axis": "at right angles to c", "isotope": "93Nb", "quadrupole_coupling_size_MHz": 7.22, "highest_NQR_line_MHz": 1.18}, "Fe": {"Vzz_1e21_V_per_m2": -2.9, "asymmetry": 0.18}, "Co": {"Vzz_1e21_V_per_m2": 3.45, "asymmetry": 0.51, "isotope": "59Co", "quadrupole_coupling_size_MHz": 35.0, "highest_NQR_line_MHz": 7.31}}}, "ground_state": {"method": "r²SCAN", "program": "dft", "energy_above_hull_meV_per_atom": 86, "magnetic_order": "antiferromagnetic"}, "notes_on_the_results": {"notes": ["By Löwdin's projections, Nb's d orbitals hold 4.47 electrons, and dxy + dx²−y² − (dxz + dyz)/2 − dz² is −0.02, with z along the axis of Vzz. These counts move charge from anions to cations, so they compare only between sites with like neighbours, and to about 0.03 electron. A positive imbalance makes Vzz more positive, but uneven p orbitals, which aren't counted, often outweigh it.", "At Fe and Co, a coarser mesh of k-points may change the gradient by up to a quarter, or by 0.04 × 10²¹ V/m² where it is small.", "The gradients are those of the magnetic state, whose order, uneven filling of the orbitals or slight distortion can give a site a gradient or an asymmetry that the structure's symmetry forbids. Where it makes a site's atoms differ, the largest is given. Vzz runs from +1.63 to +3.45 at Co. An NQR line leaves out the hyperfine field of that order, which would split it.", "The remaining notes are on the crystal's structure and ground state.", "In its magnetic order, a distortion strains the crystal by up to 1.0% and shifts atoms by up to 0.02 Å, which is averaged out in the structure that is given."]}, "run_times": {"this_property": ["r²SCAN single point with electric field gradients, 2 runs (24 atoms, spin-polarised): 86 s (280 k-points) and 2.5 min (600 k-points) on 16 vCPUs (AMD EPYC).", "r²SCAN single point (24 atoms, 350 k-points, spin-polarised): 2.4 min on 16 vCPUs (AMD EPYC).", "Together these used 1.7 vCPU-hours."]}}